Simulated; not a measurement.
{"formula": "NaPbVO4", "space_group": "P2_1/m", "property": "spin–orbit splittings at the band edges", "method": {"name": "r²SCAN with spin–orbit coupling", "program": "dft", "known_error": "In our tests on 11 semiconductors with no atom heavier than tellurium, r²SCAN's split-off energies were typically 5% under the measured ones (in Carrier and Wei, arXiv:cond-mat/0403409), while its gaps are usually too narrow, and its spin splittings have had only one test against measurement (Sakano et al., arXiv:1205.3005)."}, "notes": ["The bands, and so the gap, were made self-consistent with spin–orbit coupling, with no atom moved.", "The crystal has an inversion, which with time reversal keeps every level twofold, so no band's spins are split.", "Coordinates of k are in the reciprocal axes of the conventional cell.", "The remaining notes are on the crystal's structure and ground state.", "In a chromate or an alkali metal's vanadate, the gap in r²SCAN+rVV10 can be too wide, as four were by 15 to 23% in our tests.", "With spin–orbit coupling a gap in r²SCAN+rVV10 is usually too narrow, so it needn't be nearer the real one than the gap without."], "structure": {"cell": {"a": 5.884, "b": 5.723, "c": 6.674, "beta": 108.13}, "sites": [["Na", "2e", 0.1839, 0.25, 0.0567], ["Pb", "2e", 0.2714, 0.25, 0.5843], ["V", "2e", 0.7281, 0.25, 0.1692], ["O", "2e", 0.5535, 0.25, 0.3287], ["O", "2e", 0.5616, 0.25, 0.9102], ["O", "4f", 0.0833, 0.5115, 0.7712]], "relaxed_in": "r²SCAN+rVV10", "starting_structure": "a calculated one from the Alexandria database"}, "values": {"r²SCAN_gap_without_the_coupling_eV": 3.61, "r²SCAN_gap_with_the_coupling_eV": 3.47, "valence_top_at": "near k = (0.5, 0.21, −0.5)", "conduction_bottom_at": "near k = (0, 0.17, 0.5)", "valence_spin_splitting_meV": 0, "valence_spin_splitting_coefficient_α_eV_Å": 0, "conduction_spin_splitting_meV": 0, "conduction_spin_splitting_coefficient_α_eV_Å": 0}, "ground_state": {"method": "r²SCAN+rVV10", "program": "dft", "energy_above_hull_meV_per_atom": 41, "magnetic_order": "none"}, "notes_on_the_results": {"notes": ["Without the coupling, neither edge is a threefold level that lies clear of the other bands, so no split-off energy is given."]}, "run_times": {"this_property": ["r²SCAN single point (14 atoms, 40 k-points): 7 s on 4 vCPUs (Intel Xeon).", "r²SCAN single point (14 atoms, 200 k-points): 8 s on 16 vCPUs (Intel Xeon).", "r²SCAN single point with band energies, 2 runs (14 atoms, 40 k-points): 7 s (bands at 115 k-points) and 8 s (bands at 69 k-points) on 16 vCPUs (Intel Xeon).", "r²SCAN single point with band energies (14 atoms, 40 k-points, bands at 44 k-points): 18 s on 4 vCPUs (Intel Xeon).", "r²SCAN+SOC single point with band energies (14 atoms, 40 k-points, with a search for the band edges over many further k-points): 14 s on 16 vCPUs (Intel Xeon).", "Together these used 12 vCPU-minutes."]}}